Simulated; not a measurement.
{"property": "adsorption energy", "adsorbate": "N2H4", "adsorbate_name": "hydrazine", "adsorbate_formula": "H4N2", "surface": "bare rutile SnO₂(110)", "series": ["Adsorption of N2H4 on bare oxides, changing the oxide", "Adsorption of N2H4 on rutile SnO₂(110), changing how the surface is ended"], "definition": "The energy of the slab with one adsorbate, less those of the relaxed clean slab and the free adsorbate, so that a negative one means binding. It has no zero-point, thermal or spin–orbit term.", "method": "Plane-wave PAW DFT, with a dipole correction and Gaussian smearing of 0.01 eV, extrapolated to none. r²SCAN+rVV10 relaxed the slabs at a cutoff of 570 eV with the Γ point. rev-vdW-DF2, RPBE-D3, HSE06-D3 and ωB97M-V are self-consistent single points on those structures, at 510 eV (570 for ωB97M-V). D3 is the dftd3 library's, with zero damping for RPBE and Becke–Johnson damping for HSE06. The free adsorbate is in a box, at Γ. The DFT code's cutoffs are the middle of a smooth edge, and its single points have its search for lower electronic states. The slab's runs have no spin, and that with the adsorbate was tested for a magnetic state.", "slab": "The slab was cut from the bulk crystal, with 4 trilayers, of which the lowest 2 are held. Its back is bare and relaxed. Its cell has 96 O and 48 Sn, and one adsorbate on one side, which is 0.78 per nm².", "search": "The learned potential PET-MAD with D3 proposed poses from 80 starts and 48 further moves. DFT took a few steps in 6 trials, and went on to relax 3. The search was for the whole molecule, and didn't look for its reactions, whose products may lie much lower. Starts were put in contact, so a barrier may lie between the gas and a structure here.", "known_errors": "Against 25 measured energies of small molecules on bare MgO, TiO₂ and ZnO, r²SCAN+rVV10 passed our check. It missed them by 0.12 eV on average (20% of their mean), always binding too strongly, and changes between like cases by 0.08 eV (23%). The other methods' errors in the energies were 9% in rev-vdW-DF2, 17% in RPBE-D3, 24% in HSE06-D3 and 19% in ωB97M-V. In 76 adsorptions of molecules on silicon and, less often, its oxide and nitride, mostly weak ones, the mean differences from our values corrected to CCSD(T) were 8% (0.05 eV) for r²SCAN+rVV10, 10% for rev-vdW-DF2, 12% for ωB97M-V, 15% for RPBE-D3 and 17% for HSE06-D3. In 70 random cases, two searches that were at least as thorough as this one differed by over 0.05 eV in five (by up to 1.2 eV, or about 50%), and in a sixth only one of them found a minimum with the molecule whole. So a lower structure is missed in a few per cent or more. In 25 cases, 1.3 to 2 times the area moved the energy by 0.02 eV on average (1%), and 0.19 at most. In 27 cases on nine crystalline faces, a slab half as thick again moved it by 0.01 eV on average (1%) and 0.08 at most, but on rutile TiO₂(110) the thickness moved it by up to 0.3 eV (12%).", "notes": ["Binding on this face changes with the number of layers. On the bare slab, split water is bound about 0.1 eV (6%) more weakly than with five or six."], "adsorption_energy_eV": {"r²SCAN+rVV10": -2.54, "rev-vdW-DF2": -2.25, "RPBE-D3": -1.97, "HSE06-D3": -2.42, "ωB97M-V": -2.55}, "agreement": "The 5 functionals agree on the sign. They span 0.58 eV, or 23% of r²SCAN+rVV10's value.", "log10_of_the_desorption_rate_per_s": {"about": "Only an estimate, which takes the binding energy for the barrier. Its prefactor of 1e15 per second is assumed, and could be off by two or three powers of ten. Each 0.1 eV of error in the energy is about another, and r²SCAN+rVV10 mostly binds too strongly, so the true rate is probably higher, and may lie outside the range. A reaction may come first.", "150 °C": {"r²SCAN+rVV10": -15, "range_over_the_functionals": [-15, -8]}, "300 °C": {"r²SCAN+rVV10": -7, "range_over_the_functionals": [-7, -2]}}, "in_r²SCAN+rVV10": {"geometry": {"about": "A bond here is a distance within 0.4 Å of the sum of two covalent radii, or 0.3 Å with H.", "binding": "2 of its N are each bonded to 1 Sn of the surface. It donates 2 hydrogen bonds.", "bonds_to_the_surface": {"adsorbate N (which had bonds to 2 H and 1 N) to surface Sn (which had bonds to 5 O)": {"ang": [2.36, 2.36], "bond_index_ICOBI": [0.35, 0.35]}}, "hydrogen_bonds_ang": [{"adsorbate N–H···O": 1.86}, {"adsorbate N–H···O": 1.86}], "height_of_its_lowest_N_over_the_outermost_O_ang": 0.64, "its_most_changed_bonds_free_and_adsorbed_ang": {"N–N": [[1.434, 1.473]], "N–H": [[1.011, 1.045], [1.015, 1.046], [1.011, 1.016], [1.015, 1.016]]}, "largest_move_in_the_slab_but_for_H_ang": {"O": 0.5}, "shortest_distance_to_its_periodic_images_ang": 9.1}, "parts_of_the_energy_eV": {"straining_the_slab": 0.73, "straining_the_adsorbate": 0.47, "joining_the_two_in_those_shapes": -3.74}, "rVV10's_term_within_the_whole_eV": -0.31, "bader_charges_e": {"net_on_the_adsorbate's_atoms": 0.22, "at_its_closest_bonds_before_and_after": {"adsorbate N (which had bonds to 2 H and 1 N)": [-0.69, -0.81], "surface Sn (which had bonds to 5 O)": [2.53, 2.55]}}, "dipole_of_the_free_adsorbate_debye": 1.91, "shift_of_the_vacuum_level_on_adsorption_eV": -1.16, "vibrations": {"about": "Harmonic and unscaled. The slab is fixed. Modes against the surface are rough, and those under 100 cm⁻¹ aren't listed.", "free_per_cm": [3555, 3549, 3451, 3439, 1686, 1671, 1332, 1302, 1119, 990, 799, 427], "adsorbed_per_cm": [3515, 3495, 3008, 2971, 1653, 1638, 1446, 1290, 1196, 1189, 934, 664, 615, 469, 307, 194, 182, 138], "change_of_zero_point_energy_on_adsorption_eV": 0.1}, "other_relaxed_structures": [{"binding": "2 of its N are each bonded to 1 Sn of the surface. It donates 1 hydrogen bond.", "closest_bonds": ["adsorbate N (which had bonds to 2 H and 1 N) to surface Sn (which had bonds to 5 O), 2.37 Å", "adsorbate N (which had bonds to 2 H and 1 N) to surface Sn (which had bonds to 5 O), 2.40 Å"], "energy_from_the_same_zero_eV": -2.5}], "structure": {"about": "In Å, from the slab's nearest atom, with z along the outward normal.", "cell_ang": [[11.709, 0.0, 0.0], [4.018, 10.997, 0.0], [0.0, 0.0, 30.0]], "adsorbate": ["N -0.84 2.61 0.67", "N 0.37 3.45 0.67", "H -0.54 1.61 0.75", "H -1.43 2.87 1.46", "H 1.21 2.84 0.76", "H 0.32 4.10 1.46"], "nearest_atoms_of_the_slab": ["O 0.00 0.00 0.00", "O 2.54 1.77 0.00", "Sn -1.81 2.54 -1.48", "Sn 0.77 4.35 -1.48", "O 0.22 2.38 -1.74", "O -1.27 4.51 -1.42", "Sn 1.38 0.72 -1.28", "O -2.46 0.59 -1.29", "O 2.82 4.29 -1.29", "Sn -1.25 -1.11 -1.14", "Sn 4.00 2.56 -1.14", "O -3.87 2.65 -1.20", "O 1.38 6.31 -1.20", "O -1.14 7.09 0.04", "O -3.74 5.27 0.04"]}}, "orbital_levels_from_the_vacuum_eV": {"about": "A thin slab's edges differ from a thick crystal's, and may be those of either face. An empty level within 1.2 eV of the vacuum is left out.", "r²SCAN+rVV10": {"clean_slab_over_the_whole_zone": {"highest_filled": -7.83, "lowest_empty": -6.4}, "free_adsorbate": {"highest_filled": -6.03}, "with_the_adsorbate_on_the_mesh": {"highest_filled": -6.7, "lowest_empty": -5.23, "shares_of_those_on_the_adsorbate": [0.0, 0.01]}}, "HSE06": {"clean_slab_over_the_whole_zone": {"highest_filled": -8.64, "lowest_empty": -6.22}, "free_adsorbate": {"highest_filled": -6.9}, "with_the_adsorbate_on_the_mesh": {"highest_filled": -7.49, "lowest_empty": -5.02, "shares_of_those_on_the_adsorbate": [0.0, 0.01]}}}, "runs_below": "They are those on the slab with its adsorbate, and any that ran out of memory. The references' had like inputs, and are left out with their warnings. The first steps were stopped after six on purpose, which the DFT code can call a failure.", "run_times": ["search for poses with the learned potential PET-MAD-S 1.6.0 and D3 (150 atoms): 1,157 s on 16 vCPUs (AMD EPYC).", "r²SCAN+rVV10 first steps from several poses in the DFT code, 2 runs (150 atoms): 202 to 312 s each on 8 vCPUs (AMD EPYC).", "r²SCAN+rVV10 relaxation (150 atoms): 841 s on 8 vCPUs (Intel Xeon).", "r²SCAN+rVV10 forces at displaced structures, for vibrations, in the DFT code (150 atoms): 3,489 s on 8 vCPUs (Intel Xeon).", "r²SCAN+rVV10 single point, 2 runs (150 atoms): 259 to 620 s each on 8 vCPUs (Intel Xeon).", "rev-vdW-DF2 and RPBE single points (150 atoms): 122 s on 8 vCPUs (Intel Xeon).", "HSE06 single point (150 atoms): 1,179 s on 8 vCPUs (Intel Xeon).", "run in the DFT code that needed more memory: 1,091 s on 8 vCPUs (Intel Xeon).", "ωB97M-V single point (150 atoms): 964 s on 16 vCPUs (Intel Xeon)."]}